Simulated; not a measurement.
{"formula": "Mg4ZnO5", "space_group": "C2/m", "property": "point defect", "of": {"defect": "V on Mg's site", "site_is_one_of": [["Mg", "4i", 0.2017, 0, 0.7996], ["Mg", "4i", 0.4016, 0, 0.602]]}, "method": {"name": "r²SCAN supercell at one k-point, searched from several starting structures in PBEsol, corrected for its size, and set against HSE06's band edges", "program": "VASP 6.6.1, with our DFT code for the band edges and the permittivity, and pydefect 0.10.1 for the correction", "known_error": "Twenty-nine levels of Ti to Cu, nearly all in tetrahedral semiconductors, were 0.2 eV from measured ones on average, but both in gaps of over 3.5 eV were 0.8 too high; formation energies were 0.5 eV off for Schottky and Frenkel pairs, nearly all in halides, and a like calculation of neutral oxygen vacancies was 0.8 eV off."}, "notes": ["Charges from +3 to −1 were calculated, in a supercell of 100 atoms whose images lie 9.9 Å apart. There, at one mean-value k-point, away from Γ, VASP relaxed 26 defect structures with PBEsol, and then, with r²SCAN, the best at each charge that the defect held. A relaxation stops, often at its first step in the second functional, once it is predicted to gain under 4 meV more in the first or 8 meV in the second, and that gain is counted. One that runs out of steps may have up to 50 meV left. The size correction (after Kumagai and Oba) uses a static permittivity of 11.5 to 12.3 by axis.", "Only the nearest neighbours are listed, so longer bonds may be left out.", "The remaining notes are on the crystal's structure and ground state.", "The gap in r²SCAN is typically 20 to 30% too narrow, by our tests."], "caution": "Some of these results are doubtful; see the notes after them.", "structure": {"cell": {"a": 9.89, "b": 2.984, "c": 7.304, "beta": 119.53}, "sites": [["Mg", "4i", 0.2017, 0, 0.7996], ["Mg", "4i", 0.4016, 0, 0.602], ["Zn", "2a", 0, 0, 0], ["O", "2c", 0, 0, 0.5], ["O", "4i", 0.2013, 0, 0.303], ["O", "4i", 0.3974, 0, 0.1022]], "relaxed_in": "r²SCAN", "starting_structure": "a calculated one from the Alexandria database"}, "values": {"stable_charges": null, "transition_levels": null, "formation_energy_with_fermi_level_at_valence_band_top_eV": null, "formation_energy_with_fermi_level_in_mid_gap_eV": null}, "ground_state": {"method": "r²SCAN", "program": "our DFT code", "energy_above_hull_meV_per_atom": 18, "magnetic_order": "none"}, "notes_on_the_results": {"notes": ["The band edges are HSE06's, by our DFT code, 5.4 eV apart. Aligned by the mean electrostatic potential, HSE06's valence-band top lies 0.93 eV below r²SCAN's, and its conduction-band bottom 0.14 eV above r²SCAN's, whose gap is 4.33 eV with the supercell's settings. Unless it is said below, a deep level stays put while those edges move, so its depth changes by that edge's shift.", "The defect's levels aren't settled, since at a charge of −1 a run didn't finish or didn't settle.", "The study goes on without counting those runs of the defect, so none of the numbers below is settled. That leaves no calculated state at a charge of −1, though one there may be stable. It may lie far lower, so any formation energy below may be far too high, and any charge beyond those that were calculated is a guess. As the Fermi level rises through the gap, the defect's charge goes from +3 to +2, then +1, then 0. (+3/+2) lies 1.03 eV above the valence-band top and 4.37 eV below the conduction-band bottom. (+2/+1) lies 2.01 eV above the valence-band top and 3.39 eV below the conduction-band bottom. (+1/0) lies 3.57 eV above the valence-band top and 1.83 eV below the conduction-band bottom.", "At a charge of +3, it has 6 O at 1.87 to 1.95 Å, where Mg had 6 O at 2.10 Å. At a charge of +2, with one unpaired electron and 89% of the atoms' spin on one V, it has 6 O at 1.88 to 2.02 Å, where Mg had 6 O at 2.10 Å. At a charge of +1, with two unpaired electrons and 97% of the atoms' spin on one V, it has 6 O at 2.01 to 2.11 Å, where Mg had 6 O at 2.10 Å. At a charge of 0, with three unpaired electrons and 97% of the atoms' spin on one V, it has 6 O at 2.15 Å, where Mg had 6 O at 2.10 Å.", "Formation energy, not settled: 0.14 eV with the Fermi level in mid-gap (−5.60 eV at the valence-band top and 1.01 eV at the conduction-band bottom), under the conditions of growth that favour the defect most, with chemical potentials, counted from the elements at 0 K, of −1.86 eV for V and −2.67 eV for Mg, in equilibrium with elemental Zn, solid MgO from the Materials Project, solid ZnO from the Materials Project and solid ZnV₂O₄ from the Materials Project. Where the energy is below zero, the defect would form until it had moved the Fermi level. These energies put the crystal 18 meV per atom above its competing phases of other formulas, which is within the functional's error, so it is taken as level with them, which narrows the chemical potentials' range or fixes them.", "At a charge of +2 the defect can capture an electron from the conduction-band bottom, which frees 3.39 eV. Its luminescence isn't settled, since its levels aren't, so these numbers are only for information. The atoms then move, by 1.3 amu^½ Å in mass-weighted distance, and give 1.15 eV to phonons, so the emission peaks at 2.23 eV. Of that relaxation, 0.45 eV is the correction for the cell's size, mostly for the ions' polarisation beyond it. The motion and its forces are only those within the cell. By the forces that set off that motion, the phonons' mean energy is 78 meV, and so the Huang–Rhys factor is 15. That makes the band 0.71 eV wide at half its height in the cold, and 0.74 eV at 300 K. The two states' parabolas cross 1.1 eV up, which is the classical barrier to capture without light. Any error in HSE06's gap passes into these energies.", "It didn't settle on every site, so a lower one may have been missed. Where V has a partly filled d or f shell, its levels are less sure, since r²SCAN misplaces such a shell."]}, "run_times": {"this_property": ["Our DFT code, r²SCAN single point (10 atoms, 108 k-points): 5 s on 4 vCPUs (Intel Xeon 6975P-C).", "Our DFT code, HSE06 single point with band energies (10 atoms, 81 k-points, bands at 4 k-points): 25 s on 16 vCPUs (AMD EPYC).", "Our DFT code, r²SCAN single point with band energies (10 atoms, 225 k-points, bands at 4 k-points): 6 s on 4 vCPUs (AMD EPYC 9R45).", "Our DFT code, r²SCAN DFPT Γ-point phonons, permittivity and Born charges with their ground state (10 atoms, 108 k-points, further k-points of its own for the field's response): 68 s on 4 vCPUs (Intel Xeon Platinum 8488C).", "pydefect, finite-size charge corrections, 27 runs: 2 to 4 s each on 4 vCPUs (AMD EPYC), summing to 81 s.", "Its runs, timed or not, include those on the perfect crystal, and any on an element, but not those behind its hull of competing phases."]}}